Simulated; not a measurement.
{"formula": "ZrMoO5", "space_group": "C2/c", "property": "electronic permittivity and Born charges", "method": {"name": "HSE06 perturbation theory, with the ions held, on the structure from r²SCAN", "program": "dft", "known_error": "In our tests of HSE06 on 19 crystals without moments, the electronic permittivity was typically 2% from the measured one, and at worst 35% too low."}, "notes": ["The indices and the reflectance, at normal incidence, hold well below the gap and above the vibrations, and the polarisability is by Clausius and Mossotti's relation. A single permittivity is a mean over directions, and the single index and the reflectance follow from the mean electronic permittivity. The principal indices are listed lowest first, and the birefringence is their spread.", "Tensors have x along a and y in the plane of a and b, and a Born tensor is that of the atom at its site's listed position, with a row for each direction of the field. An element's sites are numbered in the structure's order.", "The structure's stability wasn't tested in HSE06.", "The remaining notes are on the crystal's structure and ground state.", "The gap in r²SCAN is typically 20 to 30% too narrow, by our tests."], "values": {"electronic_permittivity": 3.53, "refractive_index": 1.88, "principal_refractive_indices": [1.784, 1.88, 1.964], "birefringence": 0.18, "reflectance_below_the_gap": 0.093, "electronic_polarisability_Å3_per_formula_unit": 12.6, "electronic_permittivity_tensor": [[3.6, 0, -0.13], [0, 3.18, 0], [-0.13, 0, 3.79]], "born_charges_e": [{"site": "Zr", "mean": 6.52, "tensor": [[6.73, -0.4, -0.92], [-1.79, 4.97, -0.32], [-1.11, 0.84, 7.87]]}, {"site": "Mo", "mean": 4.43, "tensor": [[4.57, 0, 0.35], [0, 4.41, 0], [0.5, 0, 4.31]]}, {"site": "O1", "mean": -3.14, "tensor": [[-2.7, 0, 2.16], [0, -1.37, 0], [2.18, 0, -5.34]]}, {"site": "O2", "mean": -1.83, "tensor": [[-0.93, 0.72, 0.58], [0.72, -2.65, -1.2], [0.59, -1.48, -1.92]]}, {"site": "O3", "mean": -2.07, "tensor": [[-3.37, -1.14, -1.37], [-1.5, -1.35, -0.71], [-1.38, -0.47, -1.5]]}]}, "structure": {"cell": {"a": 8.261, "b": 8.178, "c": 7.812, "beta": 119.01}, "sites": [["Zr", "4a", 0, 0, 0], ["Mo", "4e", 0, 0.385, 0.25], ["O", "4e", 0, 0.9515, 0.25], ["O", "8f", -0.0128, 0.2568, 0.062], ["O", "8f", 0.2016, 0.5059, 0.3435]], "relaxed_in": "r²SCAN", "starting_structure": "a calculated one from the Alexandria database"}, "ground_state": {"method": "r²SCAN", "program": "dft", "energy_above_hull_meV_per_atom": 88, "magnetic_order": "none"}, "run_times": {"this_property": ["HSE06 single point (14 atoms, 3×3×3 k-mesh): 16 s on 16 vCPUs (AMD EPYC).", "HSE06 DFPT permittivity and Born charges with their ground state (14 atoms, 3×3×3 k-mesh): 5.7 min on 16 vCPUs (AMD EPYC).", "Together these used 95 vCPU-minutes."]}}